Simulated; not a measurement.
{"title": "A matched pair for the selective deposition of Co: CoCp₂, with BuSH as the inhibitor, on Cu(111) and on SiO₂", "precursor": "CoCp₂ [bis(cyclopentadienyl)cobalt]", "inhibitor": "BuSH [butanethiol]", "co-reactant": "H₂ [hydrogen]", "series": ["Selective deposition: each precursor, after BuSH [butanethiol], on two surfaces. The first is bare Cu(111), and the second is amorphous SiO₂ with 4.1 OH per nm²", "Selective deposition: CoCp₂ [bis(cyclopentadienyl)cobalt], after each inhibitor, on two surfaces. The first is bare Cu(111), and the second is amorphous SiO₂ with 4.1 OH per nm²"], "method": "Plane-wave PAW DFT, on periodic slabs. Learned potentials quenched any glass and proposed the poses and paths, and r²SCAN+rVV10 refined the lowest, so it gives the structures, bond lengths and charges. The other functionals' energies are single points on those structures, with hybrids only where the slab has a gap. A lower pose or path may exist, and only a few sorts of first reaction were searched. On a layer those were up to three sorts at what is left of the surface, and one attack on the inhibitor.", "known_errors": "Such calculations failed our test of whether they predict a measured selectivity. A kinetic rule, which we fixed beforehand, turned their energies into a call of growth on one surface, on the other, or with no selectivity. It was right for 22 of 50 published cases (44%), where always saying “no selectivity” is right for 25. Of the 25 selective cases it got 6 and had 3 backwards, and it called 9 of the other 25 selective. Where all the functionals agreed it was right for 19 of 38. On 24 further cases it got 11, as does that same guess. This tests the slabs, the energies and that rule together, and says nothing of any one energy's accuracy. The simpler comparisons of rates that are given here weren't tested themselves, and neither they nor the methods' agreement should be read as a forecast of whether or where a film grows. Each surface is one small, ideal patch, which is taken to stay as it is. A rate is that of the most reactive site that was found, however scarce, so a face with few such sites can seem as reactive as one with many. Steps, grain boundaries, dirt, later reactions, the precursor's decomposition in the gas and the growth of nuclei are left out, so a ratio of first steps' rates isn't a film's selectivity. This method's transition states missed our check against measurements: r²SCAN+rVV10 put 18 of 19, mostly of small molecules on silicon and metals, lower against the gas than experiments do, and was off by 0.38 eV on average (76% of their mean size, or 3.7 decades in a rate at 250 °C), and rev-vdW-DF2 by 0.30 eV (59%). A second check judged r²SCAN+rVV10's mean errors by pass marks that we fixed beforehand. Its measurements are mostly of small molecules, and its desorptions mostly of weakly bound ones, near 200 K. The 55 free-energy barriers to desorption from metals were 22% off, mostly too high, which passes, but is no better than guessing one value for all (rev-vdW-DF2 was 30% off, mostly too low, and misses). Without Au and Ag r²SCAN+rVV10's error is 32%, which would miss. The 31 on bare oxides and graphite were 18% off, which passes (rev-vdW-DF2 was 29% off, and misses). The 20 prefactors of desorption were 1.5 decades off, mostly too high, which only just passes, but is no better than guessing one value for all. The 16 free-energy barriers to a first reaction on metals were 26% off, mostly too low, which misses (rev-vdW-DF2 was 26% off, mostly too low, and misses). The 14 free-energy barriers to a layer's decomposition on metals were 51% off, mostly too high, which misses, and is no better than guessing one value for all (rev-vdW-DF2 was 50% off, and misses). The worst was four times too high, in a perfect layer that left its fragments no free site, and 3 more layers gave no value. The 10 chances that a precursor reacts at a collision were 4.2 decades off, too high in 8, which misses, and is no better than guessing one value for all (rev-vdW-DF2 was 4.0 decades off, too high in 8, and misses). About half of those references are our estimates from the dose that saturates a face, whereas the calculation is for its best site. The 12 chances that H₂ or CH₄ reacts at a collision with a metal were 1.6 decades off, too high in 12, which passes (rev-vdW-DF2 was 1.0 decades off, too high in 10, and passes). The 43 full layers' densities were 27% off, which misses. On metals the outcome was right for 42 of 43 molecules that react on heating, and 18 of 27 that leave whole, which misses. Another 5 of its slowest cases hadn't ended. No rate was checked for a precursor of Mo, Ru or Hf, on a native oxide, or for any precursor on a layer. The SiO₂ slab isn't in its lowest form. The values here count from the slab as it was prepared, unless they say otherwise.", "definitions": "Energies are electronic ones, in eV, with no zero-point term. A binding energy, a top and a reaction energy count from the surface and the molecule apart, and are negative where they lie lower. A reaction's top is its highest saddle, or what stands in for one, and its products may lie higher still. Its barrier is that top above the whole molecule's bound state, as it's given. No barrier was searched between that state and the gas or a path's start, so the desorption barrier is taken as the binding's size. A reaction's values are those of the site where its path was followed, and its product may lie lower at another. A table of the fastest reaction's rates takes each method's own fastest at each temperature. But on a layer each reaction's way in from the gas was followed too, and gives the top where it's the harder step. A layer's loss counts from the intact layer, with any co-reactant apart. It's that of one of the better-held molecules, so a weaker one may go sooner, and the last ones later. A method that has no value for it is given r²SCAN+rVV10's in the fates. Those and the uptakes are a freshly dosed layer's, before any co-reactant. A star marks what is bound to the surface, and ·H a molecule or ligand that has taken up a hydrogen.", "rates": {"about": "Rates are by transition-state theory, from each named method's energies on r²SCAN+rVV10's structures, with a value for each temperature. The spread is the range of the methods' logarithms. rev-vdW-DF2 and optB88-vdW are close kin, so their agreement shows little. Gases are ideal, with their translation, rigid rotation, symmetry number and spin. Calculated vibrations are r²SCAN+rVV10's harmonic ones, of the whole molecule and of the surface's light atoms that it engages. A small imaginary one counts as real, and any under 50 cm⁻¹ is raised to that. Estimated vibrations come from a rule of ours, which turns a gas's rigid motions into soft vibrations and is fitted to calculated ones, so their prefactors are only typical ones. On 919 calculated states, most of them outside that fit, it misses the free energy's thermal part by 12% on average (about 13-fold in a rate at 280 °C), and by far more with bulky ligands, so it's shifted to match a like calculated state where there is one. For a bulky precursor that is bonded or reacting on an insulator's layer, that shift instead comes from fits of ours to how tightly its structure is held, made on about 4,000 calculated states. With each face left out in turn, they miss those states' thermal part by 5% on average (about threefold in a rate at 250 °C). They're less sure in the most crowded states, and at a top that is no saddle. On a conductor's layer the same fits are used, and are less sure, since they were made on insulators. They're corrected there by half of their mean miss on the clean face, for that precursor or else for others. Every site is taken to cover 0.2 nm², to match the calculated one, to ignore its neighbours and to trap each molecule that strikes it while it's empty. Desorption follows from that by detailed balance. “At once” marks a constant over kT/h, about 10¹³ s⁻¹, where this theory fails and no spread is given. A reaction's rate is how fast an unreacted site is converted for good, if that were its only reaction. A product can fall back until its by-product leaves, or until a further step uses it up, which is assumed to take a second. Only the time that a site spends unreacted is counted, so a rate can exceed that step's. A layer's group that leaves as a molecule counts as lost only once it's in the gas. An H atom that splits off an arriving molecule on a metal is assumed not to return. The rate includes the wait for a molecule, so it can't exceed the collisions, and methods that all reach that limit may still differ on the barrier. Tunnelling, other conformers and a weakly bound molecule's free gliding are left out, so the spread isn't the whole error. These are single steps on an ideal face, and not rates of growth.", "celsius": [150, 250, 350], "pressures_Pa": {"precursor": 10, "inhibitor": 100, "co-reactant": 100}}, "surfaces": {"Cu(111)": {"is": "bare Cu(111)", "work_function_eV": {"r²SCAN+rVV10": 4.93}}, "SiO₂": {"is": "amorphous SiO₂ with 4.1 OH per nm²", "note": "This is one patch of 1.5 nm² of one glass, whose sites differ from each other and from other patches'. It has strained small rings, and hollows about 5 Å deep.", "slab's_band_edges_from_the_vacuum_eV": {"r²SCAN+rVV10": {"highest_filled": -8.15, "lowest_empty": -1.93}, "HSE06-D3(BJ)": {"highest_filled": -9.09, "lowest_empty": -1.75}}}}, "precursor_on_the_clean_surfaces": {"Cu(111)": {"cell": "0.88 nm², 64 atoms before the gas, 4×4 k-points and 510 eV", "whole_molecule": {"shortest_distances_Å": {"its C to the face's Cu": 2.84}, "bader_charge_of_the_bound_molecule_e": 0.29, "binding_energy_eV": {"r²SCAN+rVV10": -1.14, "rev-vdW-DF2": -1.07, "optB88-vdW": -1.14, "spread": "0.07 eV (6%)"}, "vibrations": "calculated", "desorption": {"log10_prefactor_per_second_at_250_C": 17.0, "log10_rate_constant_per_second": {"r²SCAN+rVV10": [4.9, 7.2, 8.8], "rev-vdW-DF2": [5.7, 7.9, 9.3], "optB88-vdW": [4.9, 7.2, 8.8], "spread": [0.8, 0.7, 0.5]}}}, "fastest_reaction_by_r²SCAN+rVV10_at_250_C": {"equation": "CoCp₂ → C₁₀H₉Co* + H*, by C–H scission", "doubts": ["Some of these results are doubtful; see the notes after them."], "sort": "scission of one of its C–H bonds", "lengths_at_its_top_Å": {"C–H, parting": 1.6}, "bader_charge_of_the_gas's_atoms_at_its_end_e": -0.29, "reaction_energy_eV": {"r²SCAN+rVV10": -1.13, "rev-vdW-DF2": -0.85, "optB88-vdW": -0.84, "spread": "0.29 eV (26%)"}, "vibrations": "calculated", "log10_prefactor_per_second_at_250_C": 11.8, "notes_on_the_results": {"doubts": ["By r²SCAN+rVV10 at 250 °C its H could return within a second, so its rate holds only if that H is carried off.", "Its reaction energy is that of a lower form of the product, to which no way was calculated."]}}, "other_reactions": [{"equation": "CoCp₂ → Co(C₅H₅)* + C₅H₅*", "doubts": ["Some of these results are doubtful; see the notes after them."], "r²SCAN+rVV10": {"reaction_energy_eV": -1.71}, "notes_on_the_results": {"doubts": ["Its saddle is DFT's version of a proposed path's top, and wasn't joined to the reactants and the product, so a higher one may lie on the way.", "On its path the molecule comes near its periodic image, so the values include that contact."]}}, {"equation": "CoCp₂ → CoC₅H₅* + C₅H₅*", "no_result": "DFT followed it, but its top, its product or its rate was unsound, so its values are left out. As calculated it wasn't clearly faster than those that are given, though it might be."}]}}, "inhibitor_on_the_clean_surfaces": {"Cu(111)": {"cell": "0.88 nm², 64 atoms before the gas, 4×4 k-points and 510 eV", "whole_molecule": {"shortest_distances_Å": {"its S to the face's Cu": 2.34}, "bader_charge_of_the_bound_molecule_e": 0.05, "binding_energy_eV": {"r²SCAN+rVV10": -1.14, "rev-vdW-DF2": -0.9, "optB88-vdW": -1.0, "spread": "0.24 eV (21%)"}, "vibrations": "calculated", "desorption": {"log10_prefactor_per_second_at_250_C": 17.3, "log10_rate_constant_per_second": {"r²SCAN+rVV10": [4.6, 7.0, 8.7], "rev-vdW-DF2": [7.4, 9.3, 10.6], "optB88-vdW": [6.3, 8.4, 9.9], "spread": [2.8, 2.3, 1.9]}}}, "fastest_reaction_by_r²SCAN+rVV10_at_250_C": {"equation": "BuSH → SBu* + H*, by S–H scission", "doubts": ["Some of these results are doubtful; see the notes after them."], "sort": "scission of its S–H bond", "lengths_at_its_top_Å": {"S–H, parting": 1.67}, "bader_charge_of_the_gas's_atoms_at_its_end_e": -0.68, "vibrations": "calculated", "log10_prefactor_per_second_at_250_C": 13.1, "notes_on_the_results": {"doubts": ["Its reaction energy is that of a lower form of the product, to which no way was calculated."]}}, "other_reactions": [{"equation": "BuSH → SH* + C₄H₉*", "doubts": ["Some of these results are doubtful; see the notes after them."], "notes_on_the_results": {"doubts": ["At 250 °C its product mostly falls back.", "Its reaction energy is that of a lower form of the product, to which no way was calculated."]}}]}, "SiO₂": {"cell": "1.45 nm², 101 atoms before the gas, 1×1 k-points and 540 eV", "whole_molecule": {"shortest_distances_Å": {"its S to the face's H": 2.17}, "bader_charge_of_the_bound_molecule_e": 0.09, "binding_energy_eV": {"r²SCAN+rVV10": -0.94, "rev-vdW-DF2": -0.9, "optB88-vdW": -1.14, "HSE06-D3(BJ)": -1.03, "ωB97M-V": -0.94, "spread": "0.24 eV (26%)"}, "vibrations": "calculated", "desorption": {"log10_prefactor_per_second_at_250_C": 17.4, "log10_rate_constant_per_second": {"r²SCAN+rVV10": [7.6, 9.5, 10.8], "rev-vdW-DF2": [8.1, 9.9, 11.1], "optB88-vdW": [5.2, 7.5, 9.1], "HSE06-D3(BJ)": [6.5, 8.6, 10.0], "ωB97M-V": [7.6, 9.5, 10.8], "spread": [2.9, 2.4, 2.0]}}}, "fastest_reaction_by_r²SCAN+rVV10_at_250_C": {"equation": "OH* + BuSH → SBu* + H₂O", "sort": "condensation of its S–H with the face's O–H group", "lengths_at_its_top_Å": {"S–H, parting": 1.68, "Si–O, parting": 1.74, "H–O, forming": 1.16, "Si–S, forming": 2.47}, "desorption_barrier_of_the_by_product_eV": {"r²SCAN+rVV10": 0.2, "rev-vdW-DF2": 0.06, "optB88-vdW": 0.13, "HSE06-D3(BJ)": 0.06, "ωB97M-V": 0.17, "spread": "0.14 eV (70%)"}, "vibrations": "calculated", "log10_prefactor_per_second_at_250_C": 11.9}, "other_reactions": [{"equation": "BuSH → SBu* + H*, by S–H scission, opening one of the face's Si–O bonds", "notes_on_the_results": {"doubts": ["At 250 °C its product mostly falls back.", "A path with a saddle 0.12 eV lower was passed over, for its poorer product or its other stages."]}}]}}, "inhibitor_layers": {"Cu(111)": {"form": "a layer of C₄H₉S from BuSH, held by S–Cu bonds (BuSH → C₄H₉S* + ½ H₂)", "molecules_in_the_cell": 9, "molecules_per_nm2": 6.1, "height_Å": 7.9, "bonds_to_the_face": {"S–Cu": {"for_each_molecule": 3.0, "mean_Å": 2.31}}, "share_of_the_face_hidden_from_above": 0.97, "widest_opening_from_above_Å": 0.4, "widest_opening_with_one_missing_Å": 2.2, "energy_of_adding_the_first_eV": {"r²SCAN+rVV10": -1.59, "rev-vdW-DF2": -1.2, "optB88-vdW": -1.23, "spread": "0.39 eV (25%)"}, "loss_by_heat": {"equation": "C₄H₉S* → C₄H₉* + S*", "doubts": ["Some of these results are doubtful; see the notes after them."], "reaction_energy_eV": {"r²SCAN+rVV10": 1.39, "rev-vdW-DF2": 1.29, "optB88-vdW": 1.25, "spread": "0.14 eV (10%)"}, "vibrations": "calculated and estimated", "log10_rate_of_crossing_its_top_per_molecule_per_second": {"r²SCAN+rVV10": [-5.1, -1.6, 0.7], "rev-vdW-DF2": [-3.7, -0.5, 1.7], "optB88-vdW": [-3.4, -0.3, 1.9], "spread": [1.7, 1.3, 1.2]}, "notes_on_the_results": {"doubts": ["By r²SCAN+rVV10 at 250 °C its product mostly falls back, so its rate of crossing is an upper limit on its decomposing by this path.", "In C₄H₉S* → C₄H₉* + S* nothing was followed to the gas. Its products lie where the path ended, which may be far above their lowest places. So the molecule may decompose nearly as fast as it crosses that top."]}}, "loss_by_H₂": {"equation": "C₄H₉S* + H₂ → BuSH + H*", "reaction_energy_with_the_by_product_in_the_gas_eV": {"r²SCAN+rVV10": 1.69, "rev-vdW-DF2": 1.47, "optB88-vdW": 1.7, "spread": "0.23 eV (14%)"}, "the_same_with_the_product_settled_to_a_lower_form_which_the_rates_do_not_use_eV": {"r²SCAN+rVV10": 1.4, "rev-vdW-DF2": 1.22, "optB88-vdW": 1.45, "spread": "0.23 eV (16%)"}, "vibrations": "calculated", "notes_on_the_results": {"doubts": ["This is of H₂'s binding. No bound state of the whole molecule was found."]}}}, "SiO₂": {"form": "a layer of C₄H₉S from BuSH, held by S–Si bonds, in place of some of the face's OH (BuSH + OH* → C₄H₉S* + H₂O)", "molecules_in_the_cell": 5, "molecules_per_nm2": 3.4, "height_Å": 3.5, "bonds_to_the_face": {"S–Si": {"for_each_molecule": 1.0, "mean_Å": 2.11}}, "share_of_the_face_hidden_from_above": 0.94, "widest_opening_from_above_Å": 1.6, "widest_opening_with_one_missing_Å": 2.4, "face's_protons_left_in_the_cell": {"O–H": 1}, "energy_of_adding_the_first_eV": {"r²SCAN+rVV10": 0.24, "rev-vdW-DF2": 0.19, "optB88-vdW": 0.06, "HSE06-D3(BJ)": 0.06, "ωB97M-V": 0.2, "spread": "0.18 eV (75%)"}, "notes_on_the_results": {"doubts": ["By r²SCAN+rVV10 this form wouldn't be taken up in 100 s at 100 Pa and then stay for a second, between 100 and 300 °C, so the layer may not form.", "At 200 °C, with the inhibitor at 100 Pa and what it gives off at 0.1 Pa, this layer's free energy is about 1.7 eV a cell above that of the clean face, by r²SCAN+rVV10 and a lone molecule's thermal terms. So it would fill only with more of the inhibitor, or less of that gas."]}}}, "precursor_on_a_full_layer": {"Cu(111)": {"note": "These take the layer as given, though r²SCAN+rVV10 doesn't show it to stay at 350 °C.", "cell": "1.48 nm², with 234 atoms in the slab and its layer, 2×2 k-points and a cutoff of 510 eV", "not_searched": ["The clean face's reaction CoCp₂ → CoC₅H₅* + C₅H₅* wasn't searched here."], "whole_molecule": {"shortest_distances_Å": {"its H to an inhibitor's H": 2.23}, "height_of_its_Co_above_the_undisturbed_layer's_highest_heavy_atom_Å": 3.9, "bader_charge_of_the_bound_molecule_e": 0.03, "binding_energy_eV": {"r²SCAN+rVV10": -0.33, "rev-vdW-DF2": -0.32, "optB88-vdW": -0.5, "spread": "0.18 eV (55%)"}, "vibrations": "estimated", "desorption": {"log10_rate_constant_per_second": {"r²SCAN+rVV10": ["at once", "at once", "at once"], "rev-vdW-DF2": ["at once", "at once", "at once"], "optB88-vdW": [11.9, 12.8, "at once"]}}}}, "SiO₂": "It wasn't calculated, since this layer isn't shown to stay at any of these temperatures, by any of the methods."}, "precursor_on_a_layer_with_one_molecule_missing": {"Cu(111)": {"note": "These take the layer as given, though r²SCAN+rVV10 doesn't show it to stay at 350 °C.", "cell": "1.48 nm², with 220 atoms in the slab and its layer, 2×2 k-points and a cutoff of 510 eV", "not_searched": ["The clean face's reaction CoCp₂ → CoC₅H₅* + C₅H₅* wasn't searched here."], "whole_molecule": {"shortest_distances_Å": {"its C to the face's Cu": 3.0}, "height_of_its_Co_above_the_undisturbed_layer's_highest_heavy_atom_Å": -2.5, "bader_charge_of_the_bound_molecule_e": 0.2, "binding_energy_eV": {"r²SCAN+rVV10": -0.62, "rev-vdW-DF2": -0.4, "optB88-vdW": -0.7, "spread": "0.30 eV (48%)"}, "vibrations": "estimated", "desorption": {"log10_prefactor_per_second_at_250_C": 16.5, "log10_rate_constant_per_second": {"r²SCAN+rVV10": [10.4, 11.6, 12.4], "rev-vdW-DF2": ["at once", "at once", "at once"], "optB88-vdW": [9.5, 10.8, 11.7]}}}, "fastest_reaction_by_r²SCAN+rVV10_at_250_C": {"equation": "CoCp₂ → C₁₀H₉Co* + H*, by C–H scission", "doubts": ["Some of these results are doubtful; see the notes after them."], "sort": "scission of one of its C–H bonds", "lengths_at_its_top_Å": {"C–H, parting": 1.69}, "reaction_energy_eV": {"r²SCAN+rVV10": 0.91, "rev-vdW-DF2": 1.22, "optB88-vdW": 1.05, "spread": "0.31 eV (34%)"}, "vibrations": "estimated", "log10_prefactor_per_second_at_250_C": 9.1, "notes_on_the_results": {"doubts": ["By r²SCAN+rVV10 at 250 °C its H could return within a second, so its rate holds only if that H is carried off."]}}, "other_reactions": [{"equation": "[C₄H₉S]* + CoCp₂ → C₅H₅* + [C₄H₉S]Co(C₅H₅), where the inhibitor's group is in square brackets", "doubts": ["Some of these results are doubtful; see the notes after them."], "r²SCAN+rVV10": {"reaction_energy_with_the_by_product_in_the_gas_eV": 1.93}, "notes_on_the_results": {"doubts": ["Its saddle wasn't followed down to the reactants and the products.", "The surface without what leaves was built afresh from the undisturbed layer, which gave a lower form than the search's own. No path to that form was searched.", "In the learned potential its products didn't keep the equation's bonds while they lay together on the surface, so only their energy apart is given."]}}]}, "SiO₂": "It wasn't calculated, since this layer isn't shown to stay at any of these temperatures, by any of the methods."}, "comparison": {"about": "These are calculated steps on ideal slabs, and no forecast of whether or where a film grows, even where the methods agree. A rule that we built on such steps called 22 of 50 published cases of selective deposition rightly (44%), where always saying “no selectivity” gets 25. What follows comes from the same states as the rates above. The precursor's uptake is how often an empty site gains it for at least a second. Where the bound molecule stays that long, every collision is assumed to count, less any that a calculated saddle before that state turns back. Otherwise it's the collisions times the chance of its likeliest reaction that leaves its central atom there. It has a range where a product can fall back or carry that atom off, or where the whole molecule, if it ignored its neighbours, would fill most sites but leaves within a second, as the further step that uses that state up takes a second or no time. Where r²SCAN+rVV10 has a by-product leave within that second, its calculated exit is the further step, and gives no range. By our own criterion the inhibitor stays where a lone molecule takes the layer's form within 100 s at 100 Pa, and then can't return to the gas within a second. A form that loses an H to a metal, or an acidic one to a bare metallic nitride's N or a metal's adsorbed O (whose hop to the metal is assumed), stays instead unless it's over 0.2 eV uphill in free energy, with that H adsorbed or gone as H₂ at 0.1 Pa, and always where we lack the H's energy. The layer is then taken to be complete, unless heat removes one of its molecules, or takes one over the top of a scission on a metal (other than a β hydrogen's), within a second, which may only thin it, and the precursor then has no rate. Nor has it where a form that wouldn't last crosses such a top, or loses one of two fragments other than H, sooner than it returns to the gas. Otherwise, where no form stays the surface is taken to be clean, though a few molecules may still break there, and where only another form does, whose layer wasn't calculated, the precursor has no rate. A layer is full by our own cut-off on what a further molecule gains, and a missing molecule's site is as it was before the inhibitor came. Further bonds, cross-links and reactions of a molecule's leftover ligands are left out, and only a few sorts of loss were searched. A form that has given off a by-product is assumed not to return, though on a hydroxylated oxide it might, by taking a neighbouring OH's proton.", "the_inhibitor's_fate": {"Cu(111)": {"r²SCAN+rVV10": ["stays", "stays", "may decompose"], "rev-vdW-DF2": ["stays", "stays", "may decompose"], "optB88-vdW": ["stays", "stays", "thins or decomposes"]}, "SiO₂": {"r²SCAN+rVV10": ["reacts too slowly to stay", "reacts too slowly to stay", "reacts too slowly to stay"], "rev-vdW-DF2": ["reacts too slowly to stay", "reacts too slowly to stay", "reacts too slowly to stay"], "optB88-vdW": ["reacts too slowly to stay", "reacts too slowly to stay", "reacts too slowly to stay"], "HSE06-D3(BJ)": ["reacts too slowly to stay", "reacts too slowly to stay", "reacts too slowly to stay"], "ωB97M-V": ["reacts too slowly to stay", "reacts too slowly to stay", "reacts too slowly to stay"]}}, "log10_of_the_precursor's_uptake_on_Cu(111)_over_that_on_SiO₂": {"without the inhibitor": {"r²SCAN+rVV10": [2.5, 1.6, 1.2], "rev-vdW-DF2": [6.7, 4.2, 2.6], "optB88-vdW": [2.2, 0.6, -0.5], "spread": [4.5, 3.6, 3.1]}}, "at_250_C": {"the inhibitor": "By r²SCAN+rVV10, on Cu(111) the inhibitor stays, and on SiO₂ it reacts too slowly to stay. On Cu(111) heat breaks up a better-held molecule of the layer in very roughly 10^2 s (C₄H₉S* → C₄H₉* + S*, +1.4 eV), though its fragments lie so high, where its path ended, that they would nearly always rejoin. What that leaves can differ from the calculated gap.", "without the inhibitor": "By r²SCAN+rVV10, on Cu(111) the precursor is taken up by reacting (CoCp₂ → C₁₀H₉Co* + H*, by C–H scission), at about 10^1 s⁻¹. On Cu(111) that holds only if the H that it loses doesn't return. On SiO₂ the precursor is taken up by reacting (O–H* + CoCp₂ → O–Co(C₅H₅)* + CpH), at about 10^-1 s⁻¹. Its calculated uptake is at least tenfold faster on Cu(111) by r²SCAN+rVV10 and rev-vdW-DF2, but within tenfold on the two by optB88-vdW."}}, "run_times": {"about": "Measured hours of all the calculations that this pair draws on, most of which other records share. A card is a GPU.", "programs": ["dft", "dft", "PET-MAD-S 1.6.0", "simple-dftd3 1.7"], "r²SCAN+rVV10": {"core_hours": 2507.27, "card_hours": 0.27}, "rev-vdW-DF2": {"core_hours": 191.27}, "optB88-vdW": {"core_hours": 219.23}, "HSE06-D3(BJ)": {"core_hours": 18.84, "card_hours": 0.09}, "ωB97M-V": {"core_hours": 0.53, "card_hours": 0.15}, "searches, and other runs": {"core_hours": 796.26, "card_hours": 0.23}}}